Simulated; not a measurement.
{"formula": "Cu3TiS4", "space_group": "P-43m", "property": "Bader charges", "method": {"name": "r²SCAN, with Bader's analysis of the density", "program": "our DFT code", "known_error": "In our tests on over 100 crystals, our DFT code's and VASP's mean charges of an element differed by 0.01 e in the median, and by about 0.3 e at most, in perchlorates, where our DFT code's match a calculation with all the electrons."}, "notes": ["A Bader charge is not an oxidation state: in a salt it's usually smaller, and in an alloy it also counts how the atoms share the space.", "Our own script averages the atoms' charges, and gives any maximum of the density on a bond between two like atoms of a non-metal or metalloid to those atoms.", "Electrons between the atoms, as in an electride, count as an atom's unless the density has a maximum there."], "caution": "The crystal's structure or ground state is in some doubt; see the notes after the results.", "structure": {"cell": {"a": 5.279}, "sites": [["Cu", "3c", 0, 0.5, 0.5], ["Ti", "1a", 0, 0, 0], ["S", "4e", 0.2505, 0.2505, 0.2505]], "relaxed_in": "r²SCAN", "starting_structure": "a calculated one from the Alexandria database"}, "values": {"mean_charges_e": {"Cu": 0.62, "Ti": 1.77, "S": -0.91}, "mean_basin_volumes_Å3": {"Cu": 13.2, "Ti": 10.5, "S": 24.2}}, "ground_state": {"method": "r²SCAN", "program": "our DFT code", "energy_above_hull_meV_per_atom": 31, "magnetic_order": "ferromagnetic", "kind_of_order_is_decided_in_this_method": false}, "notes_on_the_results": {"notes": ["The remaining notes are on the crystal's structure and ground state.", "Another structure of this formula, one from Alexandria in space group P-43m too but with its atoms arranged differently, lies 11 meV per atom below the crystal.", "The magnetic order is undecided, since the lowest states are too close to rank with confidence. DFT often gives a metal weak moments that the real one lacks, so this one's may not be real."]}, "run_times": {"this_property": ["Our DFT code, r²SCAN single point with Bader charges (8 atoms, 686 k-points, spin-polarised): 1.9 min on 4 vCPUs (Intel Xeon)."]}}